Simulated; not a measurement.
{"material": "amorphous Si₆₄B₂₆La₁₀ oxide", "nominal_atomic_percent": {"B": 9.22, "La": 3.55, "O": 64.54, "Si": 22.7}, "how_its_cells_were_made": "The learned potential PET-MAD-S 1.6 cooled 6 melts of about 100 atoms (starting temperature 4200 to 4500 K) at 120 K/ps, with its pressure corrected to DFT's, to 45% of their starting temperature, and then to 300 K in a few ps. VASP, in r²SCAN+rVV10 without spin, then relaxed each glass's atoms and volume at 0 K. Springs kept the hot anions from pairing. So fast a quench leaves more disorder than a real glass has, and the composition may really crystallise or unmix.", "cell": "Number 3 of 6. One cell's values scatter about the glass's.", "atoms_in_the_cell": {"B": 9, "La": 3, "O": 64, "Si": 23}, "structure": {"method": "A learned potential's quench, last relaxed in r²SCAN+rVV10 by our DFT code.", "cubic_cell_side_angstrom": 11.342, "positions_angstrom": {"B": [[9.33, 5.35, 9.6], [2.28, 4.35, 3.43], [11.33, 6.71, 1.84], [4.39, 3.29, 4.65], [2.85, 9.11, 8.92], [7.92, 5.1, 0.39], [9.53, 8.37, 9.68], [9.25, 4.29, 5.32], [1.23, 6.97, 6.26]], "La": [[6.58, 5.51, 3.82], [11.03, 9.7, 7.71], [2.85, 1.72, 1.85]], "O": [[4.66, 4.64, 5.27], [0.31, 3.88, 11.11], [1.2, 4.44, 4.22], [3.96, 2.37, 5.66], [6.63, 4.99, 11.29], [4.27, 6.53, 9.51], [8.98, 5.1, 10.9], [9.84, 1.86, 10.99], [7.18, 9.03, 1.37], [1.17, 8.01, 7.08], [4.89, 5.81, 2.49], [7.62, 2.97, 8.28], [4.23, 4.05, 0.64], [3.33, 3.49, 3.61], [6.06, 4.9, 7.53], [1.76, 9.56, 3.93], [8.83, 10.94, 5.11], [5.68, 1.18, 8.17], [8.19, 5.12, 1.75], [6.78, 9.5, 10.15], [10.17, 3.28, 1.83], [7.72, 0.93, 9.82], [10.73, 8.9, 4.8], [10.64, 5.57, 9.4], [7.42, 1.18, 3.37], [4.01, 8.8, 8.27], [0.17, 6.47, 0.52], [4.97, 1.01, 2.19], [1.31, 7.1, 4.87], [2.76, 1.4, 7.82], [8.12, 4.46, 6.09], [8.85, 8.13, 10.87], [6.44, 0.56, 5.7], [10.13, 11.33, 9.07], [11.16, 11.3, 4.07], [7.57, 7.5, 3.55], [6.55, 2.95, 1.53], [10.83, 8.38, 9.5], [3.33, 6.67, 0.56], [2.22, 10.27, 8.5], [10.58, 5.85, 2.62], [9.16, 9.65, 2.89], [10.47, 4.14, 5.84], [2.3, 5.0, 2.21], [2.3, 0.82, 3.78], [0.77, 1.63, 1.03], [1.81, 5.74, 9.99], [3.58, 4.0, 7.63], [8.45, 5.43, 8.56], [6.67, 10.15, 7.56], [8.97, 4.33, 3.97], [6.34, 7.66, 8.24], [6.75, 9.99, 3.84], [8.72, 8.73, 8.53], [4.27, 6.57, 6.91], [1.58, 11.04, 6.11], [4.23, 10.89, 6.71], [1.42, 3.04, 6.42], [5.63, 2.98, 3.96], [5.8, 2.71, 10.28], [1.15, 5.63, 6.65], [8.87, 10.7, 0.05], [0.48, 7.82, 2.46], [2.43, 8.37, 9.99]], "Si": [[5.74, 0.02, 7.04], [7.92, 9.39, 11.34], [3.73, 5.42, 1.49], [2.92, 6.84, 10.35], [7.65, 8.97, 2.93], [4.6, 4.98, 6.85], [6.1, 1.94, 2.76], [6.7, 1.95, 9.16], [10.97, 2.6, 0.54], [1.42, 11.07, 4.44], [0.74, 8.3, 3.99], [9.59, 4.61, 2.47], [7.58, 4.43, 7.64], [4.76, 7.38, 8.23], [7.35, 0.0, 4.5], [5.78, 3.64, 0.26], [9.24, 0.52, 10.28], [7.11, 9.04, 8.63], [2.94, 2.7, 6.87], [0.37, 5.41, 10.63], [2.75, 11.23, 7.25], [0.75, 4.35, 5.78], [9.96, 10.22, 4.17]]}}, "density": {"method": "The volume that VASP's r²SCAN+rVV10 gave after the learned potential's quench.", "known_error": "It was 4% from the measured density (root mean square) in 45 oxide glasses and dense films.", "g_per_cm3": 2.49}, "thermal_conductivity": {"method": "Calculated by the harmonic theory of Allen and Feldman, in r²SCAN+rVV10 without spin, by our plane-wave PAW DFT code. That relaxed the cell's atoms again at its volume, to 0.003 eV/Å, and found its force constants by perturbation theory, at 500 eV and Γ. They were interpolated to 4×4×4 wavevectors, with the long-ranged forces of the Born charges. A mode's diffusivity sums its couplings to the others by the heat flux, and we gave that sum's delta function a Gaussian's standard deviation of 1.6 meV, which is four spacings of the lower half of the modes. The modes have Bose–Einstein statistics, and the structure is frozen at every temperature. Anharmonicity, the long free paths of sound waves, any electrons' heat and a film's interfaces are left out.", "known_error": "It usually reads low, and it failed its check on films. For about 55 bulk oxide glasses at room temperature, it gave a median 0.8 of the measured value, and 0.65 to 1.1 for eight in ten. About a quarter of those were measured as diffusivities, which we multiplied by our own heat capacities. For 19 oxide and nitride films the median was 0.8 too, but that range was 0.5 to 1.6, and it predicted the changes between one laboratory's films no better than assuming none. In–Zn and In–Ga–Zn oxides read 0.45 to 0.75, and no oxide of Hf or Zr could be checked. Other temperatures are nearly unchecked, and the cold values can be much lower still, as Si₃N₄'s was at 100 K.", "at_300_k_w_per_m_k": 0.666, "along_x_y_and_z_at_300_k_w_per_m_k": [0.68, 0.622, 0.696], "by_temperature_w_per_m_k": {"100 K": 0.342, "150 K": 0.463, "200 K": 0.551, "250 K": 0.616, "300 K": 0.666, "400 K": 0.738, "500 K": 0.784, "600 K": 0.816}}, "dielectric_response": {"method": "Perturbation theory in r²SCAN+rVV10 by our DFT code, on a shifted 2×2×2 mesh, with the ions' part from the harmonic modes at Γ. One soft mode can dominate that part in a cell.", "known_error": "These weren't themselves checked against measurements. In 356 oxide cells both constants were a median 2% above those of a method in VASP, whose static constant erred by about 25% against measured oxides. That one was 1.6 to 1.8 times too high for five of nine films with much La or Zr, and only 0.4 to 0.6 of the four highest measured constants, those of Nb₂O₅, SrTa₂O₆, LaLuO₃ and a bismuth borate.", "electronic_dielectric_constant": 2.27, "static_dielectric_constant": 4.61, "mean_born_charges_e": {"B": 2.21, "La": 3.7, "O": -1.64, "Si": 3.23}}, "run_times": ["r²SCAN+rVV10 relaxation, perturbation theory with a field and Allen–Feldman sums in our DFT code (99 atoms): 513 s on 16 vCPUs (AMD EPYC)."]}